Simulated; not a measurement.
{"formula": "Ni2Te3", "space_group": "R-3m", "property": "band gap", "method": {"name": "HSE06, without phonons or spin–orbit coupling", "program": "dft", "known_error": "In our tests HSE06 closed several narrow gaps, of up to 0.3 eV, and an optical one of 0.75 eV. A zero can also be false where the real crystal has a lower symmetry."}, "notes": ["The calculation keeps the crystal's symmetry, so it could miss a gap that needs orbitals or charges to order, or atoms to pair."], "caution": "The crystal's structure or ground state is in some doubt; see the notes after the results.", "structure": {"cell": {"a": 3.769, "c": 25.499}, "sites": [["Ni", "6c", 0, 0, 0.3975], ["Te", "3a", 0, 0, 0], ["Te", "6c", 0, 0, 0.2201]], "relaxed_in": "r²SCAN+rVV10", "starting_structure": "a calculated one from the Alexandria database"}, "values": {"band_gap_eV": 0.0, "band_gap_with_spin_orbit_eV": null}, "ground_state": {"method": "r²SCAN+rVV10", "program": "dft", "energy_above_hull_meV_per_atom": 82, "band_gap_eV": 0.0, "band_gap_with_spin_orbit_eV": 0.0, "magnetic_order": "none"}, "notes_on_the_results": {"notes": ["HSE06 with spin–orbit coupling wasn't run, since so plain a metal would have no gap with it either.", "The remaining notes are on the crystal's structure and ground state.", "Another structure of this formula, one built by analogy with a form of Pt₂Te₃, in space group R-3m too but with its atoms arranged differently, lies 51 meV per atom below the crystal."]}, "run_times": {"this_property": ["HSE06 single point with band energies (5 atoms, 196 k-points, bands at 6 k-points): 33 s on 16 vCPUs (Intel Xeon).", "HSE06 single point (5 atoms, 196 k-points): 22 s on 16 vCPUs (Intel Xeon).", "Together these used 15 vCPU-minutes."]}}